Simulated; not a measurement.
{"formula": "Nb3SBr7", "space_group": "P3m1", "property": "electronic permittivity and Born charges", "method": {"name": "HSE06 perturbation theory, with the ions held, on the structure from r²SCAN+rVV10", "program": "dft", "known_error": "In our tests of HSE06 on 19 crystals without moments, the electronic permittivity was typically 2% from the measured one, and at worst 35% too low."}, "notes": ["The indices and the reflectance, at normal incidence, hold well below the gap and above the vibrations, and the polarisability is by Clausius and Mossotti's relation. A single permittivity is a mean over directions, and the single index and the reflectance follow from the mean electronic permittivity. The principal indices are listed lowest first, and the birefringence is their spread.", "Tensors have x along a and y in the plane of a and b, and a Born tensor is that of the atom at its site's listed position, with a row for each direction of the field. An element's sites are numbered in the structure's order.", "The structure's stability wasn't tested in HSE06."], "caution": "Some of these results are doubtful; see the notes after them.", "structure": {"cell": {"a": 7.114, "c": 6.32}, "sites": [["Nb", "3d", 0.1347, 0.8653, 0], ["S", "1a", 0, 0, 0.2729], ["Br", "1b", "1/3", "2/3", 0.7775], ["Br", "3d", 0.5017, 0.4983, 0.2283], ["Br", "3d", 0.8308, 0.1692, 0.7324]], "relaxed_in": "r²SCAN+rVV10", "starting_structure": "a calculated one from the Materials Project"}, "values": {"electronic_permittivity": 5.78, "refractive_index": 2.4, "principal_refractive_indices": [2.111, 2.538, 2.538], "birefringence": 0.427, "reflectance_below_the_gap": 0.17, "electronic_polarisability_Å3_per_formula_unit": 40.6, "electronic_permittivity_tensor": [[6.44, 0, 0], [0, 6.44, 0], [0, 0, 4.45]], "born_charges_e": [{"site": "Nb", "mean": 2.1, "tensor": [[2.78, -0.58, 1.12], [-0.58, 2.11, -0.65], [0.39, -0.22, 1.41]]}, {"site": "S", "mean": -0.23, "tensor": [[-0.05, 0, 0], [0, -0.05, 0], [0, 0, -0.58]]}, {"site": "Br1", "mean": -0.98, "tensor": [[-1.3, 0, 0], [0, -1.3, 0], [0, 0, -0.32]]}, {"site": "Br2", "mean": -1.2, "tensor": [[-1.01, -0.88, 0.03], [-0.88, -2.02, -0.02], [-0.08, 0.05, -0.57]]}, {"site": "Br3", "mean": -0.5, "tensor": [[-0.52, 0.06, -0.45], [0.06, -0.44, 0.26], [-0.47, 0.27, -0.54]]}]}, "ground_state": {"method": "r²SCAN+rVV10", "program": "dft", "energy_above_hull_meV_per_atom": 0, "magnetic_order": "none"}, "notes_on_the_results": {"notes": ["Where the gap without exact exchange is narrow or closed, as it is here, HSE06's electronic permittivity can be far off.", "The remaining notes are on the crystal's structure and ground state.", "At its size, the gap in r²SCAN+rVV10 is typically 20 to 40% too narrow, by our tests, and can be under half the real one."]}, "run_times": {"this_property": ["HSE06 single point (11 atoms, 36 k-points): 19 s on 16 vCPUs (AMD EPYC).", "HSE06 DFPT permittivity and Born charges with their ground state (11 atoms, 36 k-points, further k-points of its own for the field's response): 82 s on 32 vCPUs (AMD EPYC).", "Together these used 49 vCPU-minutes."]}}